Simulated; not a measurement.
{"formula": "Tl4AsI7", "space_group": "C2/m", "property": "orbital make-up of the electronic states", "method": {"name": "r²SCAN+rVV10, with Löwdin's projections of the states", "program": "our DFT code", "known_error": "In our tests on 61 crystals, our DFT code and VASP agreed within 0.05 eV on a centre and 1 point on a share nine times in ten, but another choice of orbitals often changes a share by 10 to 60% of itself, and typically moves a centre by 0.1 eV, or by 0.3 for an early metal's d and 0.7 for a metal's p."}, "notes": ["Our DFT code projects the states on free atoms' orbitals, made orthogonal by Löwdin's method, and our own script averages over energy, so counts and shares are approximate.", "A shell's centre is the mean energy of the middle 80% of its filled states, over all its element's atoms, and its marks are the means around their 10% and 90% points. Its count includes its share of the bonds, so a formally empty shell has one too.", "Energies are from the valence-band top, and states are counted down to −17 eV. A shell may have gaps between its marks, so its centre is a mean and needn't be a level. Weight in a distant band can pull a mark far out, and the centre too.", "The shares of the highest filled and the lowest empty state are means over any states that are degenerate with them. Those within 0.3 eV can differ, since a flatter band nearby can outweigh that state.", "The rest of the states lies in shells that aren't named, such as most elements' outer s, or in no orbital, as between the atoms.", "These states are calculated without spin–orbit coupling, which would split I 5p and Tl 6p, and could mix or swap the make-up of the band edges.", "The remaining notes are on the crystal's structure and ground state.", "The ground state's two gaps alone don't show whether spin–orbit coupling has inverted the bands."], "caution": "The crystal's structure or ground state is in some doubt; see the notes after the results.", "structure": {"cell": {"a": 16.745, "b": 5.655, "c": 11.714, "beta": 118.77}, "sites": [["Tl", "4i", 0.2826, 0, 0.6897], ["Tl", "4i", 0.4268, 0, 0.239], ["As", "2a", 0, 0, 0], ["I", "2b", 0, 0.5, 0], ["I", "4i", 0.0625, 0, 0.2727], ["I", "4i", 0.1814, 0, 1.0409], ["I", "4i", 0.3533, 0, 0.459]], "relaxed_in": "r²SCAN+rVV10", "starting_structure": "a calculated one from the Alexandria database"}, "values": {"filled_shells": {"Tl 6s": {"electrons_per_atom": 2.0, "centre_eV": -4.29, "lower_mark_eV": -5.2, "upper_mark_eV": -1.0}, "Tl 6p": {"electrons_per_atom": 0.9, "centre_eV": null, "lower_mark_eV": null, "upper_mark_eV": -0.9}, "As 4s": {"electrons_per_atom": 1.9, "centre_eV": -10.39, "lower_mark_eV": -13.8, "upper_mark_eV": -2.6}, "As 4p": {"electrons_per_atom": 2.8, "centre_eV": null, "lower_mark_eV": null, "upper_mark_eV": -1.9}, "I 5p": {"electrons_per_atom": 5.2, "centre_eV": -1.58, "lower_mark_eV": -4.0, "upper_mark_eV": -0.5}}, "shares_within_0.3_eV_of_the_valence_band_top_percent": {"I 5p": 83, "Tl 6s": 8, "As 4s": 5, "Tl 6p": 2, "As 4p": 1, "the rest": 1}, "shares_within_0.3_eV_of_the_conduction_band_bottom_percent": {"As 4p": 49, "I 5p": 35, "Tl 6s": 4, "Tl 6p": 4, "As 4s": 1, "the rest": 6}, "shares_of_the_highest_filled_state_percent": {"I 5p": 83, "Tl 6s": 10, "As 4s": 5, "Tl 6p": 1}, "shares_of_the_lowest_empty_state_percent": {"As 4p": 48, "I 5p": 37, "Tl 6s": 5, "Tl 6p": 4, "the rest": 6}}, "ground_state": {"method": "r²SCAN+rVV10", "program": "our DFT code", "energy_above_hull_meV_per_atom": 72, "magnetic_order": "none"}, "notes_on_the_results": {"notes": ["Part of Tl 6p lies far down, among the s bands, which pull its lower mark down to −12.1 eV, and can pull its centre too, which comes out at −3.45 eV, so neither is given as a value.", "Part of As 4p lies far down, among the s bands, which pull its lower mark down to −10.3 eV, and can pull its centre too, which comes out at −4.37 eV, so neither is given as a value.", "The remaining notes are on the crystal's structure and ground state.", "The crystal's relaxation moved far from the starting structure.", "In r²SCAN+rVV10, a gap as narrow as this crystal's is often half the real one, or less."]}, "run_times": {"this_property": ["Our DFT code, r²SCAN+rVV10 single point with density of states (12 atoms, 6×6×6 k-mesh, 11×11×11 k-mesh for the density of states): 4.5 min on 16 vCPUs (Intel Xeon)."]}}